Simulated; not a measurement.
{"material": "amorphous Al₀.₆Hf₀.₄O₁.₄₆N₀.₁₆ on GaN", "family": "amorphous insulators on GaN and silicon carbide", "design": {"channel": "GaN", "host": "Al", "guest": "Hf", "share": 0.4, "nitrogen": 0.1}, "what": "one cell of amorphous Al₀.₆Hf₀.₄O₁.₄₆N₀.₁₆", "formula": "Al27Hf18N7O66", "method": "Quenched from the melt with the learned potential PET-MAD, which also gave the vibrations, and relaxed with its cell in r²SCAN (our DFT code). The gap with vibrations is from one snapshot, so its difference from the gap at rest is noisy. A gap is at Γ. It passes over one filled level for every 20 anions, and up to as many empty ones that are spread over fewer than ten atoms. The optical permittivity is from r²SCAN in VASP.", "check_against_measurements": {"summary": "Barriers for holes were compared with 18 photoemission values from three groups, mostly of simple oxides on GaN. A change of insulator within one group's values was 0.63 eV off, against 1.03 eV for predicting no change, but among the metal oxides alone it was hardly better than predicting no change. Barriers for electrons failed the same check (1.6 eV off, no better than no change), and oxynitrides, the interface's own dipole and the other properties are unchecked.", "properties": {"barrier for holes": {"bar": "missed, with an error in a change of 0.63 eV, where 0.5 was allowed and predicting no change gives 1.03", "least_change_taken_as_resolved": "0.65 eV"}}, "failed": {"barrier for electrons": "an error in a change of 1.63 eV, against a bar of 0.50 and 1.60 for predicting no change"}}, "known_limit": "Against 12 measured cases on GaN and SiC, ten of this method's conduction edges were within about 0.8 eV, as often high as low. MgO's was about 3 eV too low, and that of an oxide of Al and Ti 1.5 eV too high. So a change in the barrier for electrons between insulators was no better than predicting none.", "caveats": ["By our own rule, a cell is partly crystallised if its cations' strongest Bragg peak is over half a perfect crystal's. Glassy ones have 0.15 to 0.4 of it, and some lie between.", "The hybrid's gaps of these glasses can miss those of real films by about 2 eV either way. Silica's is 9.9 eV against a measured 8.9 (Afanas'ev and Stesmans, 2000), and MgO's barriers on GaN are 2.3 eV for holes and 0.1 for electrons, against a measured 1.2 and 2.8 (Supardan and colleagues, 2019)."], "quench_ps": 14.1, "partly_crystallised": false, "density_g_cm3": 5.689, "optical_permittivity_zz": 3.443, "gap_ev": {"r2scan": 3.809, "hse06": 4.723, "dielectric_dependent_pbe0": 5.818, "dielectric_dependent_pbe0_with_vibrations": 5.409}, "cations": {"Al": {"anions_around": 4.296, "median_bond_angstrom": 1.804}, "Hf": {"anions_around": 6.111, "median_bond_angstrom": 2.113}}, "largest_force_left_ev_angstrom": 0.032, "structure_from_learned_potential": {"lattice_angstrom": [[11.448, 0.0, 0.0], [0.0, 11.448, 0.0], [0.0, 0.0, 11.448]], "sites_fractional": [["O", 0.6017, 0.7862, 0.2612], ["O", 0.2736, 0.5186, 0.3711], ["N", 0.6624, 0.9631, 0.55], ["O", 0.293, 0.1878, 0.962], ["O", 0.5582, 0.8602, 0.7483], ["O", 0.6838, 0.8911, 0.0456], ["O", 0.2787, 0.765, 0.6977], ["Hf", 0.6513, 0.3625, 0.6295], ["O", 0.0366, 0.1458, 0.5452], ["O", 0.3425, 0.7048, 0.9456], ["O", 0.0431, 0.8066, 0.7096], ["N", 0.822, 0.7082, 0.5263], ["O", 0.6648, 0.2742, 0.2063], ["O", 0.0664, 0.0766, 0.0638], ["Al", 0.3902, 0.1813, 0.7174], ["O", 0.697, 0.0358, 0.8455], ["Hf", 0.4556, 0.764, 0.6495], ["Al", 0.3497, 0.7082, 0.1023], ["O", 0.2625, 0.5776, 0.1348], ["Hf", 0.8664, 0.5089, 0.6196], ["O", 0.2571, 0.8111, 0.1696], ["Hf", 0.7564, 0.857, 0.1979], ["Hf", 0.6752, 0.4129, 0.339], ["Al", 0.691, 0.6338, 0.4716], ["Hf", 0.8143, 0.8814, 0.5959], ["O", 0.6308, 0.6773, 0.9002], ["Al", 0.8822, 0.1834, 0.5714], ["O", 0.3714, 0.2974, 0.3414], ["O", 0.4436, 0.6366, 0.7682], ["Al", 0.275, 0.657, 0.8103], ["Al", 0.1479, 0.2245, 0.6236], ["Al", 0.4116, 0.4651, 0.752], ["O", 0.4972, 0.6538, 0.0842], ["O", 0.1001, 0.0726, 0.3291], ["Hf", 0.0084, 0.4374, 0.2398], ["Hf", 0.1513, 0.2341, 0.0653], ["Al", 0.5402, 0.009, 0.6488], ["O", 0.6681, 0.5929, 0.3245], ["N", 0.8605, 0.3227, 0.6492], ["O", 0.7896, 0.1324, 0.0747], ["Hf", 0.977, 0.7976, 0.8662], ["O", 0.868, 0.0532, 0.6652], ["Al", 0.4153, 0.0316, 0.3151], ["N", 0.7382, 0.4786, 0.5003], ["O", 0.5254, 0.4705, 0.2431], ["Al", 0.553, 0.628, 0.2257], ["O", 0.9795, 0.4469, 0.8475], ["O", 0.0992, 0.3066, 0.7411], ["O", 0.258, 0.1497, 0.1822], ["Hf", 0.6784, 0.8539, 0.8757], ["Al", 0.1668, 0.5404, 0.0157], ["Al", 0.7374, 0.5676, 0.8811], ["Al", 0.9459, 0.3086, 0.7846], ["O", 0.8498, 0.7279, 0.2593], ["O", 0.4575, 0.0527, 0.1693], ["O", 0.4386, 0.4765, 0.9109], ["O", 0.1368, 0.6129, 0.8779], ["Hf", 0.1355, 0.4751, 0.478], ["O", 0.7375, 0.5157, 0.7388], ["O", 0.4809, 0.0768, 0.784], ["Al", 0.9157, 0.0464, 0.0425], ["Al", 0.4914, 0.7846, 0.3673], ["O", 0.0289, 0.5377, 0.0828], ["O", 0.5454, 0.1119, 0.3623], ["O", 0.9086, 0.9635, 0.9091], ["O", 0.2151, 0.3116, 0.5164], ["Al", 0.2992, 0.0183, 0.5482], ["Al", 0.1573, 0.7994, 0.6086], ["O", 0.2014, 0.3964, 0.969], ["O", 0.5452, 0.713, 0.5004], ["O", 0.8091, 0.8259, 0.7675], ["O", 0.5454, 0.1633, 0.0077], ["O", 0.1687, 0.9389, 0.5371], ["Hf", 0.193, 0.224, 0.3457], ["O", 0.5849, 0.3187, 0.4596], ["Al", 0.4833, 0.6253, 0.9291], ["O", 0.6359, 0.2625, 0.7715], ["Hf", 0.3576, 0.4321, 0.2335], ["O", 0.3235, 0.1061, 0.421], ["O", 0.0499, 0.3438, 0.3831], ["Hf", 0.8064, 0.3174, 0.0924], ["O", 0.4078, 0.6789, 0.2864], ["O", 0.1817, 0.7088, 0.4866], ["O", 0.5102, 0.4524, 0.6412], ["Hf", 0.1016, 0.9106, 0.1502], ["O", 0.7889, 0.1667, 0.4544], ["Al", 0.6845, 0.062, 0.426], ["O", 0.9807, 0.3041, 0.1003], ["O", 0.411, 0.9314, 0.602], ["Al", 0.5927, 0.1496, 0.8616], ["O", 0.395, 0.3253, 0.0936], ["Al", 0.0523, 0.0116, 0.4601], ["O", 0.9176, 0.932, 0.1493], ["O", 0.8752, 0.6557, 0.909], ["N", 0.046, 0.5238, 0.6208], ["N", 0.0498, 0.5798, 0.3421], ["O", 0.9394, 0.9068, 0.4683], ["O", 0.081, 0.8145, 0.2982], ["O", 0.1765, 0.3515, 0.2067], ["Al", 0.8447, 0.0704, 0.8138], ["Al", 0.3908, 0.1656, 0.0824], ["Hf", 0.2141, 0.6859, 0.3168], ["Al", 0.9265, 0.5206, 0.971], ["O", 0.477, 0.161, 0.5876], ["Al", 0.3493, 0.346, 0.9417], ["O", 0.3742, 0.3131, 0.7877], ["N", 0.7795, 0.4569, 0.9911], ["Hf", 0.9508, 0.7278, 0.391], ["O", 0.2587, 0.1224, 0.66], ["O", 0.2647, 0.5144, 0.7346], ["O", 0.8346, 0.4106, 0.246], ["Hf", 0.6312, 0.1137, 0.1617], ["Al", 0.4648, 0.2233, 0.4443], ["O", 0.9038, 0.1957, 0.8772], ["O", 0.079, 0.8247, 0.0038], ["Al", 0.1132, 0.4754, 0.7611], ["O", 0.3969, 0.8974, 0.3752], ["O", 0.7159, 0.0038, 0.2811]]}, "structure_after_r2scan": {"lattice_angstrom": [[11.436, 0.181, 0.1], [0.181, 11.289, -0.169], [0.1, -0.169, 11.528]], "sites_fractional": [["O", 0.5952, 0.8018, 0.2724], ["O", 0.2734, 0.515, 0.3626], ["N", 0.6672, 0.9558, 0.5505], ["O", 0.2912, 0.1827, 0.9545], ["O", 0.5696, 0.8509, 0.7581], ["O", 0.6883, 0.9062, 0.0557], ["O", 0.2837, 0.7585, 0.6974], ["Hf", 0.643, 0.3303, 0.6032], ["O", 0.0341, 0.1398, 0.5383], ["O", 0.3413, 0.7147, 0.943], ["O", 0.0523, 0.8101, 0.7171], ["N", 0.8224, 0.7029, 0.5193], ["O", 0.6599, 0.2743, 0.1933], ["O", 0.0563, 0.0828, 0.0695], ["Al", 0.3947, 0.1841, 0.7023], ["O", 0.6975, 0.031, 0.8405], ["Hf", 0.4616, 0.7547, 0.6625], ["Al", 0.3382, 0.7251, 0.0946], ["O", 0.2578, 0.5935, 0.1357], ["Hf", 0.8613, 0.5034, 0.613], ["O", 0.2667, 0.8323, 0.1817], ["Hf", 0.7552, 0.8584, 0.2056], ["Hf", 0.6667, 0.4172, 0.326], ["Al", 0.69, 0.6279, 0.4728], ["Hf", 0.8198, 0.8737, 0.6003], ["O", 0.6287, 0.6828, 0.9148], ["Al", 0.8791, 0.1784, 0.5796], ["O", 0.3612, 0.2926, 0.3241], ["O", 0.448, 0.6288, 0.7764], ["Al", 0.2711, 0.6594, 0.8146], ["Al", 0.1498, 0.2164, 0.6125], ["Al", 0.4192, 0.4624, 0.758], ["O", 0.4855, 0.6692, 0.0922], ["O", 0.1032, 0.0579, 0.3239], ["Hf", 0.0022, 0.4357, 0.2361], ["Hf", 0.1482, 0.2325, 0.0565], ["Al", 0.5558, 0.983, 0.6657], ["O", 0.6555, 0.5984, 0.326], ["N", 0.8592, 0.3235, 0.6527], ["O", 0.7908, 0.1293, 0.0698], ["Hf", 0.9957, 0.7899, 0.8773], ["O", 0.8725, 0.0494, 0.67], ["Al", 0.4148, 0.0302, 0.3095], ["N", 0.7316, 0.4685, 0.4939], ["O", 0.5168, 0.4782, 0.2287], ["Al", 0.5391, 0.6378, 0.2315], ["O", 0.9908, 0.4496, 0.8518], ["O", 0.0991, 0.2976, 0.7351], ["O", 0.2515, 0.1378, 0.171], ["Hf", 0.6945, 0.8523, 0.8841], ["Al", 0.1622, 0.5494, 0.0185], ["Al", 0.7426, 0.5773, 0.8845], ["Al", 0.9441, 0.3124, 0.7862], ["O", 0.8458, 0.7211, 0.256], ["O", 0.4588, 0.0468, 0.1653], ["O", 0.44, 0.4752, 0.9189], ["O", 0.132, 0.6368, 0.8905], ["Hf", 0.1331, 0.4775, 0.472], ["O", 0.7566, 0.5528, 0.7389], ["O", 0.4852, 0.0802, 0.7714], ["Al", 0.9141, 0.0333, 0.0499], ["Al", 0.494, 0.7925, 0.388], ["O", 0.0257, 0.5439, 0.0874], ["O", 0.5394, 0.1086, 0.3619], ["O", 0.9041, 0.9576, 0.9134], ["O", 0.2102, 0.3094, 0.5079], ["Al", 0.3154, 0.0003, 0.5294], ["Al", 0.1617, 0.7958, 0.6108], ["O", 0.2045, 0.4035, 0.972], ["O", 0.5486, 0.7125, 0.5118], ["O", 0.817, 0.818, 0.7667], ["O", 0.5439, 0.1511, 0.0005], ["O", 0.1784, 0.9302, 0.5322], ["Hf", 0.1885, 0.221, 0.3363], ["O", 0.5649, 0.3316, 0.4309], ["Al", 0.4833, 0.6268, 0.9368], ["O", 0.6412, 0.2581, 0.7637], ["Hf", 0.3535, 0.4292, 0.2221], ["O", 0.3207, 0.1111, 0.4162], ["O", 0.0449, 0.34, 0.3759], ["Hf", 0.8055, 0.3162, 0.0794], ["O", 0.4073, 0.688, 0.3137], ["O", 0.1799, 0.6956, 0.4913], ["O", 0.5191, 0.4449, 0.6459], ["Hf", 0.1066, 0.9265, 0.1674], ["O", 0.7559, 0.1797, 0.4888], ["Al", 0.6742, 0.0627, 0.4328], ["O", 0.9797, 0.3129, 0.0871], ["O", 0.4218, 0.9243, 0.612], ["Al", 0.5928, 0.1515, 0.8541], ["O", 0.3947, 0.3144, 0.0877], ["Al", 0.0598, 1.0, 0.4579], ["O", 0.9181, 0.9304, 0.1618], ["O", 0.8748, 0.6676, 0.9292], ["N", 0.0449, 0.5179, 0.6192], ["N", 0.0484, 0.576, 0.3408], ["O", 0.9435, 0.9029, 0.4729], ["O", 0.0829, 0.812, 0.3014], ["O", 0.1719, 0.3486, 0.1994], ["Al", 0.8468, 0.0695, 0.8186], ["Al", 0.3889, 0.1537, 0.0729], ["Hf", 0.2202, 0.6874, 0.3212], ["Al", 0.9268, 0.5229, 0.9758], ["O", 0.4853, 0.1987, 0.5791], ["Al", 0.3495, 0.3433, 0.9406], ["O", 0.3771, 0.3114, 0.7886], ["N", 0.7809, 0.4589, 0.9841], ["Hf", 0.9477, 0.7248, 0.3849], ["O", 0.2697, 0.1184, 0.6418], ["O", 0.2636, 0.5122, 0.7474], ["O", 0.8295, 0.4087, 0.2364], ["Hf", 0.6331, 0.1085, 0.1544], ["Al", 0.4521, 0.2309, 0.4336], ["O", 0.8989, 0.2016, 0.8768], ["O", 0.0878, 0.8426, 0.013], ["Al", 0.1148, 0.4625, 0.7505], ["O", 0.3939, 0.91, 0.398], ["O", 0.7236, 0.0136, 0.2879]]}, "run_times": ["r²SCAN and HSE06 on the channel's crystal in our DFT code (4 atoms): 11 s on 16 vCPUs (Intel Xeon).", "melt, quench and vibrations of the glass with PET-MAD, 6 runs (118 atoms): 2,426 to 2,753 s each on 4 vCPUs (AMD EPYC).", "r²SCAN relaxation of the glass in our DFT code, 6 runs (118 atoms): 127 to 663 s each on 16 vCPUs (AMD EPYC, Intel Xeon).", "levels of the glass in our DFT code, once with HSE06 and twice with dielectric-dependent PBE0, 6 runs (118 atoms): 351 to 636 s each on 16 vCPUs (AMD EPYC, Intel Xeon).", "melt and quench of the insulator on the channel with PET-MAD, 10 runs (295 atoms): 734 to 1,758 s each on 16 vCPUs (AMD EPYC, Intel Xeon).", "r²SCAN relaxation of the stack in our DFT code, 10 runs (385 atoms): 354 to 720 s each on 16 vCPUs (AMD EPYC, Intel Xeon)."]}